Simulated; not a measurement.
{"series": "Crystals in Cmcm with 2 La and 2 X in the primitive cell: Hall coefficients", "what_changes": "the element X, and at times its site or the structure's type", "about": "These values are gathered from the members' own records, and the series may have further members that aren't given here. A pair of members is compared in the methods that have both. The methods disagree on it if two put it in opposite orders, each by more than any stated margin, and it's otherwise too close to tell if one is within that margin. Signs are counted likewise. A percentage is null where the mean size is within the margin. Agreement between methods doesn't show that they're right.", "quantities": [{"quantity": "the mean weak-field Hall coefficient at 295 K, for equal mean free paths, in 1e-10 m³/C", "methods_and_checks": ["Plane-wave PAW DFT, on perfect crystals at zero pressure, some of which may really be disordered, or stable only at another pressure or temperature. The main method is r²SCAN. Every method takes the main one's 0 K lattice. The transport is semiclassical, and the scattering isn't calculated: all states are assumed to have equal paths. The mean is a third of the Hall tensor's trace, and is negative for electrons. Our Hall coefficients missed their lab check, which was fixed beforehand for equal paths. In 15 nonmagnetic compounds at room temperature, two of them silicides and none an aluminide, the main method's differed from the measured ones by a median 59%, with one sign wrong, and 5 of 14 elements' signs were wrong too. For equal times the compounds' differed by 57%, with no sign wrong. With the phonons' own scattering they differed by 39%, with no sign wrong, in the 14 that gave a value. Most of the measurements are of films or were read off figures, and three doubtful ones were left out. Other studies of three of our worst misses, which we looked for only afterwards, differ from those used by up to tenfold and lie nearer to ours, so these figures may overstate our errors up to twofold."], "members": [{"member": "LaNi (Cmcm)", "note": "In HSE06 the program warned of a possible lower state, with a gap or unpaired spins, though true metals can get that warning too. None was searched for. For a field along at least one axis, the Hall coefficient's sign depends on the scattering. In r²SCAN its ρλ differs 2.3-fold between directions, so a polycrystal's Hall coefficient can lie far from this mean.", "r²SCAN": -0.956, "PBEsol": -0.973, "LAK": -0.935, "HSE06": -1.05, "r²SCAN with spin–orbit coupling": -1.05}, {"member": "LaRh (Cmcm)", "note": "In r²SCAN its bands' parts of the mean Hall coefficient for equal paths nearly cancel, so unequal scattering could change even its sign.", "r²SCAN": -4.98, "PBEsol": -4.05, "LAK": -4.98, "HSE06": -5.45, "r²SCAN with spin–orbit coupling": -5.64}, {"member": "LaPd (Cmcm)", "note": "In HSE06 the program warned of a possible lower state, with a gap or unpaired spins, though true metals can get that warning too. None was searched for.", "r²SCAN": -0.639, "PBEsol": -0.332, "LAK": -0.498, "HSE06": -0.043, "r²SCAN with spin–orbit coupling": -0.7}, {"member": "LaSn (Cmcm)", "note": "In HSE06 the program warned of a possible lower state, with a gap or unpaired spins, though true metals can get that warning too. None was searched for. In r²SCAN its ρλ differs 7.5-fold between directions, so a polycrystal's Hall coefficient can lie far from this mean.", "r²SCAN": 2.86, "PBEsol": 2.4, "LAK": 3.66, "HSE06": 3.37, "r²SCAN with spin–orbit coupling": 2.99}, {"member": "LaPt (Cmcm)", "note": "In HSE06 the program warned of a possible lower state, with a gap or unpaired spins, though true metals can get that warning too. None was searched for.", "r²SCAN": -1.02, "PBEsol": -0.759, "LAK": -1.05, "HSE06": -0.569, "r²SCAN with spin–orbit coupling": -0.911}, {"member": "LaAu (Cmcm)", "note": "In HSE06 the program warned of a possible lower state, with a gap or unpaired spins, though true metals can get that warning too. None was searched for. The mean Hall coefficient's sign depends on the scattering: r²SCAN's for equal paths is the opposite of that for equal times and the phonons' own scattering in r²SCAN, PBEsol and RPBE, and so may be wrong. In r²SCAN its bands' parts of the mean Hall coefficient for equal paths nearly cancel, so unequal scattering could change even its sign.", "r²SCAN": 0.927, "PBEsol": 0.501, "LAK": 1.1, "HSE06": -0.343, "r²SCAN with spin–orbit coupling": 0.197}], "agreement": {"margin": 0.05, "all methods": {"on_each_member's_sign": {"agree": 4, "disagree": 1, "too_close_to_tell": 1}, "on_each_pair's_order": {"agree": 13, "disagree": 2}}, "PBEsol against r²SCAN": {"on_each_member's_sign": {"agree": 6, "disagree": 0}, "on_each_pair's_order": {"agree": 14, "disagree": 1}, "mean_difference": 0.0992, "mean_absolute_difference_as_percent_of_the_mean_size": 21.1, "mean_absolute_difference_in_changes_between_members_as_percent_of_their_mean_size": 20.8}, "LAK against r²SCAN": {"on_each_member's_sign": {"agree": 6, "disagree": 0}, "on_each_pair's_order": {"agree": 15, "disagree": 0}, "mean_difference": 0.184, "mean_absolute_difference_as_percent_of_the_mean_size": 10.2, "mean_absolute_difference_in_changes_between_members_as_percent_of_their_mean_size": 10.6}, "HSE06 against r²SCAN": {"on_each_member's_sign": {"agree": 4, "disagree": 1, "too_close_to_tell": 1}, "on_each_pair's_order": {"agree": 13, "disagree": 2}, "mean_difference": -0.0462, "mean_absolute_difference_as_percent_of_the_mean_size": 29.8, "mean_absolute_difference_in_changes_between_members_as_percent_of_their_mean_size": 28.3}, "r²SCAN with spin–orbit coupling against r²SCAN": {"on_each_member's_sign": {"agree": 6, "disagree": 0}, "on_each_pair's_order": {"agree": 14, "disagree": 1}, "mean_difference": -0.218, "mean_absolute_difference_as_percent_of_the_mean_size": 15.7, "mean_absolute_difference_in_changes_between_members_as_percent_of_their_mean_size": 14.6}}}, {"quantity": "the mean weak-field Hall coefficient at 295 K, for equal relaxation times, in 1e-10 m³/C", "methods_and_checks": ["Plane-wave PAW DFT, on perfect crystals at zero pressure, some of which may really be disordered, or stable only at another pressure or temperature. The main method is r²SCAN. Every method takes the main one's 0 K lattice. The transport is semiclassical, and the scattering isn't calculated: all states are assumed to have equal times. The mean is a third of the Hall tensor's trace, and is negative for electrons. Our Hall coefficients missed their lab check, which was fixed beforehand for equal paths. In 15 nonmagnetic compounds at room temperature, two of them silicides and none an aluminide, the main method's differed from the measured ones by a median 59%, with one sign wrong, and 5 of 14 elements' signs were wrong too. For equal times the compounds' differed by 57%, with no sign wrong. With the phonons' own scattering they differed by 39%, with no sign wrong, in the 14 that gave a value. Most of the measurements are of films or were read off figures, and three doubtful ones were left out. Other studies of three of our worst misses, which we looked for only afterwards, differ from those used by up to tenfold and lie nearer to ours, so these figures may overstate our errors up to twofold."], "members": [{"member": "LaNi (Cmcm)", "note": "In HSE06 the program warned of a possible lower state, with a gap or unpaired spins, though true metals can get that warning too. None was searched for. For a field along at least one axis, the Hall coefficient's sign depends on the scattering. In r²SCAN its ρλ differs 2.3-fold between directions, so a polycrystal's Hall coefficient can lie far from this mean.", "r²SCAN": -1.01, "PBEsol": -1.04, "LAK": -1.08, "HSE06": -1.21, "r²SCAN with spin–orbit coupling": -1.02}, {"member": "LaRh (Cmcm)", "note": "In r²SCAN its bands' parts of the mean Hall coefficient for equal paths nearly cancel, so unequal scattering could change even its sign.", "r²SCAN": -7.62, "PBEsol": -8.06, "LAK": -7.72, "HSE06": -8.43, "r²SCAN with spin–orbit coupling": -9.0}, {"member": "LaPd (Cmcm)", "note": "In HSE06 the program warned of a possible lower state, with a gap or unpaired spins, though true metals can get that warning too. None was searched for.", "r²SCAN": -0.448, "PBEsol": -0.318, "LAK": -0.45, "HSE06": -0.055, "r²SCAN with spin–orbit coupling": -0.488}, {"member": "LaSn (Cmcm)", "note": "In HSE06 the program warned of a possible lower state, with a gap or unpaired spins, though true metals can get that warning too. None was searched for. In r²SCAN its ρλ differs 7.5-fold between directions, so a polycrystal's Hall coefficient can lie far from this mean.", "r²SCAN": 6.21, "PBEsol": 5.24, "LAK": 6.68, "HSE06": 6.38, "r²SCAN with spin–orbit coupling": 6.09}, {"member": "LaPt (Cmcm)", "note": "In HSE06 the program warned of a possible lower state, with a gap or unpaired spins, though true metals can get that warning too. None was searched for.", "r²SCAN": -0.848, "PBEsol": -0.676, "LAK": -0.846, "HSE06": -0.584, "r²SCAN with spin–orbit coupling": -1.04}, {"member": "LaAu (Cmcm)", "note": "In HSE06 the program warned of a possible lower state, with a gap or unpaired spins, though true metals can get that warning too. None was searched for. The mean Hall coefficient's sign depends on the scattering: r²SCAN's for equal paths is the opposite of that for equal times and the phonons' own scattering in r²SCAN, PBEsol and RPBE, and so may be wrong. In r²SCAN its bands' parts of the mean Hall coefficient for equal paths nearly cancel, so unequal scattering could change even its sign.", "r²SCAN": -2.03, "PBEsol": -2.56, "LAK": -2.18, "HSE06": -3.07, "r²SCAN with spin–orbit coupling": -1.68}], "agreement": {"margin": 0.05, "all methods": {"on_each_member's_sign": {"agree": 6, "disagree": 0}, "on_each_pair's_order": {"agree": 14, "disagree": 0, "too_close_to_tell": 1}}, "PBEsol against r²SCAN": {"on_each_member's_sign": {"agree": 6, "disagree": 0}, "on_each_pair's_order": {"agree": 15, "disagree": 0}, "mean_difference": -0.278, "mean_absolute_difference_as_percent_of_the_mean_size": 12.5, "mean_absolute_difference_in_changes_between_members_as_percent_of_their_mean_size": 10.9}, "LAK against r²SCAN": {"on_each_member's_sign": {"agree": 6, "disagree": 0}, "on_each_pair's_order": {"agree": 15, "disagree": 0}, "mean_difference": 0.025, "mean_absolute_difference_as_percent_of_the_mean_size": 4.4, "mean_absolute_difference_in_changes_between_members_as_percent_of_their_mean_size": 4.7}, "HSE06 against r²SCAN": {"on_each_member's_sign": {"agree": 6, "disagree": 0}, "on_each_pair's_order": {"agree": 15, "disagree": 0}, "mean_difference": -0.204, "mean_absolute_difference_as_percent_of_the_mean_size": 15.8, "mean_absolute_difference_in_changes_between_members_as_percent_of_their_mean_size": 14.5}, "r²SCAN with spin–orbit coupling against r²SCAN": {"on_each_member's_sign": {"agree": 6, "disagree": 0}, "on_each_pair's_order": {"agree": 14, "disagree": 0, "too_close_to_tell": 1}, "mean_difference": -0.232, "mean_absolute_difference_as_percent_of_the_mean_size": 11.5, "mean_absolute_difference_in_changes_between_members_as_percent_of_their_mean_size": 12.5}}}, {"quantity": "the mean weak-field Hall coefficient at 295 K, for the phonons' own scattering, in 1e-10 m³/C", "methods_and_checks": ["Plane-wave PAW DFT, on perfect crystals at zero pressure, some of which may really be disordered, or stable only at another pressure or temperature. The main method is r²SCAN. The linearised Boltzmann equation was solved at 295 K, at each functional's own 0 K lattice and without spin–orbit coupling, with harmonic phonons and their couplings from density-functional perturbation theory. It leaves out thermal expansion, anharmonicity, defects and all other scattering. The mean is a third of the Hall tensor's trace, and is negative for electrons. Our Hall coefficients missed their lab check, which was fixed beforehand for equal paths. In 15 nonmagnetic compounds at room temperature, two of them silicides and none an aluminide, the main method's differed from the measured ones by a median 59%, with one sign wrong, and 5 of 14 elements' signs were wrong too. For equal times the compounds' differed by 57%, with no sign wrong. With the phonons' own scattering they differed by 39%, with no sign wrong, in the 14 that gave a value. Most of the measurements are of films or were read off figures, and three doubtful ones were left out. Other studies of three of our worst misses, which we looked for only afterwards, differ from those used by up to tenfold and lie nearer to ours, so these figures may overstate our errors up to twofold."], "members": [{"member": "LaNi (Cmcm)", "note": "In HSE06 the program warned of a possible lower state, with a gap or unpaired spins, though true metals can get that warning too. None was searched for. In r²SCAN its ρλ differs 2.3-fold between directions, so a polycrystal's Hall coefficient can lie far from this mean.", "r²SCAN": -0.722, "PBEsol": -0.462, "RPBE": -0.959}, {"member": "LaRh (Cmcm)", "r²SCAN": -7.98, "PBEsol": -6.82, "RPBE": -8.6}, {"member": "LaPd (Cmcm)", "note": "In HSE06 the program warned of a possible lower state, with a gap or unpaired spins, though true metals can get that warning too. None was searched for.", "r²SCAN": -0.242, "PBEsol": -0.214, "RPBE": -0.179}, {"member": "LaSn (Cmcm)", "note": "In HSE06 the program warned of a possible lower state, with a gap or unpaired spins, though true metals can get that warning too. None was searched for. In r²SCAN its ρλ differs 7.5-fold between directions, so a polycrystal's Hall coefficient can lie far from this mean.", "r²SCAN": 6.14, "PBEsol": 5.98, "RPBE": 5.1}, {"member": "LaPt (Cmcm)", "note": "In HSE06 the program warned of a possible lower state, with a gap or unpaired spins, though true metals can get that warning too. None was searched for.", "r²SCAN": -0.704, "PBEsol": -0.688, "RPBE": -0.407}, {"member": "LaAu (Cmcm)", "note": "In HSE06 the program warned of a possible lower state, with a gap or unpaired spins, though true metals can get that warning too. None was searched for.", "r²SCAN": -2.29, "PBEsol": -2.73, "RPBE": -3.13}], "agreement": {"margin": 0.05, "all methods": {"on_each_member's_sign": {"agree": 6, "disagree": 0}, "on_each_pair's_order": {"agree": 14, "disagree": 1}}, "PBEsol against r²SCAN": {"on_each_member's_sign": {"agree": 6, "disagree": 0}, "on_each_pair's_order": {"agree": 14, "disagree": 0, "too_close_to_tell": 1}, "mean_difference": 0.144, "mean_absolute_difference_as_percent_of_the_mean_size": 11.4, "mean_absolute_difference_in_changes_between_members_as_percent_of_their_mean_size": 12.1}, "RPBE against r²SCAN": {"on_each_member's_sign": {"agree": 6, "disagree": 0}, "on_each_pair's_order": {"agree": 14, "disagree": 0, "too_close_to_tell": 1}, "mean_difference": -0.396, "mean_absolute_difference_as_percent_of_the_mean_size": 17.1, "mean_absolute_difference_in_changes_between_members_as_percent_of_their_mean_size": 12.7}}}, {"quantity": "the transverse magnetoresistance at 295 K, in 10 T and for a path of 10 nm, in %", "methods_and_checks": ["Plane-wave PAW DFT, on perfect crystals at zero pressure, some of which may really be disordered, or stable only at another pressure or temperature. The main method is r²SCAN. Every method takes the main one's 0 K lattice. The transport is semiclassical, and the scattering isn't calculated: all states are assumed to have equal paths. It's a mean over three axes at right angles, and has no lab check."], "members": [{"member": "LaNi (Cmcm)", "note": "In HSE06 the program warned of a possible lower state, with a gap or unpaired spins, though true metals can get that warning too. None was searched for.", "r²SCAN": 1.5, "PBEsol": 1.4, "LAK": 1.5, "HSE06": 1.2, "r²SCAN with spin–orbit coupling": 1.5}, {"member": "LaRh (Cmcm)", "r²SCAN": 2.4, "PBEsol": 2.3, "LAK": 2.4, "HSE06": 2.2, "r²SCAN with spin–orbit coupling": 2.1}, {"member": "LaPd (Cmcm)", "note": "In HSE06 the program warned of a possible lower state, with a gap or unpaired spins, though true metals can get that warning too. None was searched for.", "r²SCAN": 1.3, "PBEsol": 1.3, "LAK": 1.2, "HSE06": 1.2, "r²SCAN with spin–orbit coupling": 1.4}, {"member": "LaSn (Cmcm)", "note": "In HSE06 the program warned of a possible lower state, with a gap or unpaired spins, though true metals can get that warning too. None was searched for.", "r²SCAN": 1.1, "PBEsol": 1.2, "LAK": 0.96, "HSE06": 0.95, "r²SCAN with spin–orbit coupling": 1.2}, {"member": "LaPt (Cmcm)", "note": "In HSE06 the program warned of a possible lower state, with a gap or unpaired spins, though true metals can get that warning too. None was searched for.", "r²SCAN": 1.5, "PBEsol": 1.4, "LAK": 1.5, "HSE06": 1.3, "r²SCAN with spin–orbit coupling": 0.93}, {"member": "LaAu (Cmcm)", "note": "In HSE06 the program warned of a possible lower state, with a gap or unpaired spins, though true metals can get that warning too. None was searched for.", "r²SCAN": 1.6, "PBEsol": 1.7, "LAK": 1.7, "HSE06": 1.6, "r²SCAN with spin–orbit coupling": 1.3}], "agreement": {"margin": 0.01, "all methods": {"on_each_member's_sign": {"agree": 6, "disagree": 0}, "on_each_pair's_order": {"agree": 9, "disagree": 5, "too_close_to_tell": 1}}, "PBEsol against r²SCAN": {"on_each_member's_sign": {"agree": 6, "disagree": 0}, "on_each_pair's_order": {"agree": 14, "disagree": 0, "too_close_to_tell": 1}, "mean_difference": -0.0167, "mean_absolute_difference_as_percent_of_the_mean_size": 5.3, "mean_absolute_difference_in_changes_between_members_as_percent_of_their_mean_size": 23.0}, "LAK against r²SCAN": {"on_each_member's_sign": {"agree": 6, "disagree": 0}, "on_each_pair's_order": {"agree": 14, "disagree": 0, "too_close_to_tell": 1}, "mean_difference": -0.0233, "mean_absolute_difference_as_percent_of_the_mean_size": 3.6, "mean_absolute_difference_in_changes_between_members_as_percent_of_their_mean_size": 20.3}, "HSE06 against r²SCAN": {"on_each_member's_sign": {"agree": 6, "disagree": 0}, "on_each_pair's_order": {"agree": 13, "disagree": 0, "too_close_to_tell": 2}, "mean_difference": -0.158, "mean_absolute_difference_as_percent_of_the_mean_size": 10.1, "mean_absolute_difference_in_changes_between_members_as_percent_of_their_mean_size": 25.0}, "r²SCAN with spin–orbit coupling against r²SCAN": {"on_each_member's_sign": {"agree": 6, "disagree": 0}, "on_each_pair's_order": {"agree": 10, "disagree": 4, "too_close_to_tell": 1}, "mean_difference": -0.162, "mean_absolute_difference_as_percent_of_the_mean_size": 14.6, "mean_absolute_difference_in_changes_between_members_as_percent_of_their_mean_size": 65.5}}}]}